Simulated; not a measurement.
{"formula": "Ag2CdGeTe3Se", "space_group": "Cm", "property": "point defect", "of": {"defect": "Se vacancy"}, "method": {"name": "r²SCAN+rVV10 supercell at one k-point, searched from several starting structures in PBEsol, corrected for its size, and set against HSE06's band edges", "program": "VASP 6.6.1, with our DFT code for the band edges and the permittivity, and pydefect 0.10.1 for the correction", "known_error": "Seven anion vacancies' levels were 0.6 eV from measured ones on average; formation energies were 0.5 eV off for Schottky and Frenkel pairs, nearly all in halides, and a like calculation of neutral oxygen vacancies was 0.8 eV off."}, "notes": ["Charges from +2 to 0 were calculated, in a supercell of 48 atoms whose images lie 11.6 Å apart. There, at one mean-value k-point, away from Γ, VASP relaxed seven defect structures with PBEsol, and then, with r²SCAN+rVV10, the best at each charge that the defect held. A relaxation stops, often at its first step in the second functional, once it is predicted to gain under 4 meV more in the first or 8 meV in the second, and that gain is counted. One that runs out of steps may have up to 50 meV left. The size correction (after Kumagai and Oba) uses a static permittivity of 11.3 to 12.0 by axis, from our DFT code's perturbation theory with r²SCAN. That functional gives this crystal a direct gap of only 0.30 eV, so the permittivity is a rough one, from a coarse k-mesh that avoids the points of high symmetry.", "The remaining notes are on the crystal's structure and ground state.", "The ground state's two gaps alone don't show whether spin–orbit coupling has inverted the bands.", "r²SCAN+rVV10 puts Cu's and Ag's filled d levels too high, so such a compound's gap is typically 0.6 to 1.1 eV too narrow, and can close.", "With spin–orbit coupling a gap in r²SCAN+rVV10 is usually too narrow, unless the bands are inverted, so it needn't be nearer the real one than the gap without."], "caution": "Some of these results are doubtful; see the notes after them.", "structure": {"cell": {"a": 8.714, "b": 8.848, "c": 7.561, "beta": 124.39}, "sites": [["Ag", "4b", 0, 0.2339, 0], ["Cd", "2a", 0.5094, 0, 0.4776], ["Ge", "2a", 0.0196, 0, 0.4802], ["Te", "2a", 0.6554, 0, 0.2217], ["Te", "4b", 0.1229, 0.234, 0.7317], ["Se", "2a", 0.1312, 0, 0.2537]], "relaxed_in": "r²SCAN+rVV10", "starting_structure": "a calculated one from the Open Quantum Materials Database"}, "values": {"host_band_gap_eV": 0.64, "stable_charges": [0], "further_charges_may_be_stable": true, "transition_levels": [], "formation_energy_with_fermi_level_at_valence_band_top_eV": {"0": 1.65}, "formation_energy_with_fermi_level_in_mid_gap_eV": 1.65, "growth_for_these_energies": {"favours_the_defect": "most", "chemical_potentials_from_elements_at_0_K_eV": {"Se": -0.42}, "in_equilibrium_with": ["the phases into which the crystal would decompose, in its place", "elemental Te", "solid CdSe from the Materials Project", "solid CdTe from the Materials Project"]}, "opposite_growth": {"chemical_potentials_from_elements_at_0_K_eV": {"Se": -0.41}, "in_equilibrium_with": ["the phases into which the crystal would decompose, in its place", "elemental Te", "solid CdSe from the Materials Project", "solid GeTe from Alexandria", "solid Cd₂GeSe₄ (structure by analogy)"], "adds_to_formation_energy_eV": 0.01}}, "ground_state": {"method": "r²SCAN+rVV10", "program": "our DFT code", "energy_above_hull_meV_per_atom": 27, "magnetic_order": "none"}, "notes_on_the_results": {"notes": ["Aligned by the mean electrostatic potential, HSE06's valence-band top lies 0.27 eV below r²SCAN+rVV10's, and its conduction-band bottom 0.14 eV above r²SCAN+rVV10's, whose gap is 0.23 eV with the supercell's settings. These values leave out spin–orbit coupling, which narrows the ground state's gap by 0.11 eV. Unless it is said below, a deep level stays put while those edges move, so its depth changes by that edge's shift.", "The defect seems to be neutral at every Fermi level, with no level in the gap. It isn't known whether the defect can turn positive.", "At a charge of 0, its nearest Ge (at first 2.40 Å away) moves about 0.45 Å inwards, its 2 nearest Ag (at first 2.61 Å away) move about 0.65 Å outwards, and its nearest Cd (at first 2.72 Å away) moves about 0.85 Å outwards.", "At a charge of +2 it or the atoms near it can rearrange, but the best such structure that was found seems to miss being stable by 0.54 eV (which isn't settled) where it comes nearest: its nearest Ge (at first 2.40 Å away) moves about 0.2 Å outwards, its 2 nearest Ag (at first 2.61 Å away) move about 0.75 Å outwards, and its nearest Cd (at first 2.72 Å away) moves about 0.9 Å outwards.", "These energies put the crystal 27 meV per atom above its competing phases of other formulas, which is within the functional's error, so it is taken as level with them, which narrows the chemical potentials' range or fixes them.", "No run was made at a negative charge, since the search stops where PBEsol shows no level of the defect's own for more electrons, so such a state isn't ruled out.", "This method gives each carrier all of its band edge's move from r²SCAN to HSE06, or none of it, though a carrier may really take a part. Carriers in a wide orbital are given all of it, which raises the calculated state by 0.5 eV at a charge of +2, and may be too much. So the energy at a charge of +2 turns on that, and isn't settled.", "These numbers aren't settled, and are only for information. With the Fermi level at the valence-band top, the formation energy came out at 2.20 eV at a charge of +2."]}, "run_times": {"this_property": ["Our DFT code, r²SCAN single point, 2 runs (8 atoms): 9 s (36 k-points) and 26 s (180 k-points) on 4 vCPUs (AMD EPYC).", "Our DFT code, r²SCAN single point with band energies (8 atoms, 100 k-points, bands at 147 k-points): 17 s on 16 vCPUs (AMD EPYC).", "Our DFT code, r²SCAN single point with band energies, 3 runs (8 atoms): from 18 s (75 k-points, bands at 4 k-points) to 22 s (100 k-points, bands at 30 k-points) on 4 vCPUs (AMD EPYC), summing to 59 s.", "Our DFT code, HSE06 single point with band energies, 2 runs (8 atoms, 75 k-points): 2.5 min (bands at 3 k-points) and 5.2 min (bands at 5 k-points) on 16 vCPUs (AMD EPYC).", "Our DFT code, HSE06 single point (8 atoms, 75 k-points): 2.1 min on 16 vCPUs (AMD EPYC).", "Our DFT code, r²SCAN DFPT permittivity and Born charges with their ground state (8 atoms, 32 k-points): 3.3 min on 16 vCPUs (AMD EPYC).", "Our DFT code, r²SCAN DFPT Γ-point phonons with their ground state (8 atoms, 32 k-points): 12 min on 16 vCPUs (AMD EPYC).", "pydefect, finite-size charge corrections, 5 runs: 3 to 4 s each on 4 vCPUs (Intel Xeon), summing to 17 s.", "Its runs, timed or not, include those on the perfect crystal, and any on an element, but not those behind its hull of competing phases."]}}